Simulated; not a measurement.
{"formula": "BaCrRuP2", "space_group": "I-4m2", "property": "magnetocrystalline anisotropy and orbital moments", "method": {"name": "r²SCAN with spin–orbit coupling, in the projected form, by second variation, summed by tetrahedra", "program": "dft", "known_error": "On 20 ferromagnetic metals in our tests, given their measured structures and orders, it had the measured easy direction for 16 and the anisotropy constant within a factor of two for 10, but another order can reverse its sign. r²SCAN has no unique form for spins that can tilt. On 60 random magnets with small cells, in the DFT code but with smearing, older PAW data and coarser k-meshes, the spin–orbit part in its multicollinear form, which we trust less, differed from the projected form's by a median of 21%, and had the other sign for 6. In the projected form, second variation came within 10% of self-consistent runs for 56 of the 58 of those that had both."}, "notes": ["The anisotropy is for 0 K, and includes the dipolar energy. We haven't tested the orbital moments against measurements.", "The remaining notes are on the crystal's structure and ground state.", "r²SCAN puts the magnetic metals Cr, Fe and Co too low in energy beside many of their compounds, so one that has been made can seem unstable, most of all where that element is among its competing phases.", "r²SCAN can give a metal moments that are too large, or that the real one lacks, and can choose the wrong order."], "structure": {"cell": {"a": 4.003, "c": 12.524}, "sites": [["Ba", "2a", 0, 0, 0], ["Cr", "2c", 0, 0.5, 0.25], ["Ru", "2d", 0, 0.5, 0.75], ["P", "4e", 0, 0, 0.3467]], "relaxed_in": "r²SCAN", "starting_structure": "a calculated one from the Alexandria database"}, "values": {"anisotropy_constant_MJ_per_m3": 0.79, "anisotropy_energy_meV_per_magnetic_atom": 0.5, "easy_axis": "c", "direction_is_clear_of_the_k_point_error": true, "orbital_moments_μB": {"spins along c": {"Cr": 0.017, "Ru": -0.005, "P": 0.003}, "spins along a": {"Cr": 0.006, "Ru": -0.005, "P": 0.001}}}, "ground_state": {"method": "r²SCAN", "program": "dft", "energy_above_hull_meV_per_atom": 19, "magnetic_order": "antiferromagnetic"}, "notes_on_the_results": {"notes": ["In the calculated order, spins are parallel out to 5.66 Å, and opposed in all of the Cr–Cr pairs at 6.87 Å and in none at 8.01 Å. The real crystal's pattern can be another.", "Spin–orbit coupling is added to the collinear state by second variation. In r²SCAN the spin moments within atomic spheres are Cr ±2.57, Ru ±0.06, P ±0.07 μB.", "The easy axis is c. Spins at right angles to it, along a, cost 0.50 meV per magnetic atom more, so K = 0.79 MJ/m³, to within about 0.04 from the k-points and how they are summed.", "In meV per magnetic atom, the energy along a less that along c is made of +0.54 from spin–orbit coupling in second variation with smearing, +0.00 from removing the smearing and −0.04 from the dipolar fields between the atoms (without a sample's shape). Half the change in each element's spin–orbit energy is Ba −0.01, Cr +0.26, Ru +0.26, P +0.02. That splits what two elements cause together equally between them, and would add up to the first part if second order were exact.", "Orbital moments are means over a site's atoms, projected on orthogonalised (Löwdin) atomic orbitals, in second variation, and positive where parallel to the atom's spin.", "The dipolar part is summed over the spin density of the run without spin–orbit coupling. It leaves out each atom's field on itself, taking an atom to be all the points that lie nearest to it. With touching spheres as the atoms, it would be −0.03 meV per magnetic atom, in place of −0.04.", "In its projected form, r²SCAN sees the spin density only along the direction that is being tested, so a tilt of the spins away from that direction has no exchange field.", "The finest k-mesh has 6,561 points. The directions' energies are summed on it by tetrahedra, which have no smearing but converge more slowly with the k-mesh. The density, the spin and orbital moments and the elements' shares have a Gaussian smearing of 0.1 eV. The PAW data and the cutoff, of 528 eV, are the defaults of the DFT code."]}, "run_times": {"this_property": ["r²SCAN single point (10 atoms, 243 k-points, spin-polarised): 15 s on 4 vCPUs (Intel Xeon).", "NumPy and SciPy, dipolar sum over the spin density: 4 s on 4 vCPUs (Intel Xeon).", "r²SCAN single point with force-theorem magnetic anisotropy, continued from the converged state, 2 runs (10 atoms, 243 k-points, spin-polarised): 4.1 min (1,944-point k-mesh for the non-self-consistent bands) and 12 min (6,561-point k-mesh for the non-self-consistent bands) on 4 vCPUs (Intel Xeon).", "Together these used 64 vCPU-minutes."]}}